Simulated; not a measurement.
{"formula": "YTaO4", "space_group": "P2/c", "property": "an insulator's gap by self-consistent GW, the same whatever the starting functional", "method": {"name": "QSGW, starting from the crystal as relaxed in r²SCAN", "program": "VASP 6.6.1; our DFT code", "as_run": ["QSGW, by VASP on top of our DFT code's G₀W₀, on the structure that r²SCAN relaxed in our DFT code, without spin–orbit coupling or phonons. Starting from HSE06, the levels and orbitals are iterated in both G and the screening."], "by_quantity": ["band gap, least direct gap: QSGW"], "in_general": "Quasiparticle self-consistent GW iterates the levels and orbitals until they reproduce themselves, so it doesn't depend on the starting functional. Its screening lacks the attraction between electrons and holes and is too weak, so its gaps were 0.55 eV wider than measured ones on average over 154 crystals (Großmann and colleagues, 2025). Spin–orbit coupling and phonons, which both narrow gaps, are left out. Our DFT code calculates the first step and VASP the further cycles. Our own scripts extrapolate the first step in plane waves and k-points, add the cycles' change, corrected for their coarse mesh, and interpolate onto denser bands."}, "notes": ["QSGW, by VASP on top of our DFT code's G₀W₀, on the structure that r²SCAN relaxed in our DFT code, without spin–orbit coupling or phonons. Starting from HSE06, the levels and orbitals are iterated in both G and the screening."], "structure": {"cell": {"a": 5.115, "b": 5.459, "c": 5.305, "beta": 96.46}, "sites": [["Y", "2e", 0, 0.234, 0.25], ["Ta", "2f", 0.5, 0.6947, 0.25], ["O", "4g", 0.2512, 0.0841, 0.5994], ["O", "4g", 0.2683, 0.4367, 0.9925]], "relaxed_in": "r²SCAN", "starting_structure": "a measured one from the Crystallography Open Database"}, "values": {"band_gap_by_QSGW_in_eV": 7.51, "least_direct_gap_by_QSGW_in_eV": 7.94}, "notes_on_the_results": {"notes": ["Band gap by QSGW: 7.51 eV, indirect, from Γ to a point near k = (0.34, 0.5, 0.36). The least direct gap is 7.94 eV, at a point near k = (0.23, 0.29, 0.26). Here k is in the reciprocal axes of the conventional cell.", "Between the two edge states HSE06 gives a gap of 5.70 eV, one step of GW from it gives 6.68 and QSGW gives 7.51.", "Spin–orbit coupling narrows r²SCAN's gap by 0.02 eV, which isn't included."], "on_the_method": {"caveats": ["The numerical error is about ±0.11 eV, its largest part from the first step's extrapolations."], "uncertainty_of_the_calculation": {"band gap": "0.11 eV"}}}, "run_times": {"this_calculation": ["Our DFT code, G₀W₀@HSE06 quasiparticle energies with their ground state (12 atoms, 16 k-points, 382 bands, 100 eV screening cutoff): 62 s on 4 vCPUs (AMD EPYC).", "Our DFT code, G₀W₀@HSE06 quasiparticle energies with their ground state (12 atoms, 32 k-points, 382 bands, 100 eV screening cutoff): 36 s on 16 vCPUs (AMD EPYC).", "Our DFT code, G₀W₀@r²SCAN quasiparticle energies with their ground state, 4 runs (12 atoms, 4 k-points): from 9 s (382 bands, 100 eV screening cutoff) to 1.8 min (1,463 bands, 260 eV screening cutoff) on 4 vCPUs (AMD EPYC), summing to 2.7 min.", "Our DFT code, r²SCAN single point with band energies, 2 runs (12 atoms, 72 k-points): 8 s (bands at 3 k-points) and 10 s (bands at 10 k-points) on 4 vCPUs (AMD EPYC).", "Our DFT code, r²SCAN+SOC single point with band energies (12 atoms, 72 k-points, with a search for the band edges over many further k-points): 7 s on 16 vCPUs (AMD EPYC)."]}}